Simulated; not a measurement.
{"material": "amorphous Ti₀.₆Al₀.₄O₁.₈ on Ge", "family": "amorphous insulators on silicon, germanium and other cubic channels", "design": {"channel": "Ge", "host": "Ti", "guest": "Al", "share": 0.4, "nitrogen": 0}, "what": "one periodic stack of amorphous Ti₀.₆Al₀.₄O₁.₈ and Ge(001), with two interfaces", "formula": "Al20Ti30Ge88O106", "method": "A stack is periodic, with two abrupt interfaces on Ge(001), and has no native oxide, interlayer, hydrogen or fixed charge. The insulator has just enough extra anions to take the electrons of the faces' cut bonds. The insulator was melted and quenched between the faces by the learned potential PET-MAD, with every mass set to 25 u, under restraints that keep the channel whole, its back bonds free of anions, the anions apart and the film unpolarised. Then r²SCAN relaxed it for up to about eight steps at one k-point, with the channel's inner planes held, and lined up the two sides by the potentials at their atoms. The insulator's edges are medians over 6 cells of the glass alone, which PET-MAD quenched and r²SCAN relaxed. They are from PBE0 with 1/ε∞ of exact exchange, in one snapshot of PET-MAD's zero-point and 300 K vibrations. The channel's edges are HSE06's at r²SCAN's lattice, with the valence edge raised as spin–orbit coupling raises r²SCAN's. The code is our DFT code, but for the channel's lattice and spin–orbit shift and the glass's ε∞, which are VASP's.", "check_against_measurements": {"summary": "This method failed its check, against internal photoemission from one group on 12 channels and photoemission from seven groups on silicon. Between channels, a change in the insulator's conduction edge over the channel's valence edge was 0.68 eV off (root mean square), where 0.5 was allowed and predicting no change gives 0.70. A change of insulator was 0.69 eV off for electrons, against 0.64, and 0.87 for holes, against 0.92. Without silica, both were about twice as far off as predicting no change. Against internal photoemission, the conduction edges of insulators other than silica lay 0.5 eV too low on silicon, on average, and 0.5 eV too high on germanium. Barriers for holes were 0.7 eV too high on average, and Al₂O₃'s and HfO₂'s on silicon 0.9 to 2.3 eV too high. Nine of the alloy channels weren't compared, SiGe among them. The channel's gap, which the barrier for electrons subtracts, is unchecked, as are the density, the permittivity and the bonds.", "properties": {}}, "caveats": ["The potential feels no long-range field, and it sets where the ions near the interface end up, and so the interface's dipole. Melting eight pairs again in r²SCAN moved their mean barriers by up to 0.7 eV, and the standard errors leave that out.", "A stack has a gap if r²SCAN gives it over 0.3 eV at its one k-point. The others are averaged in, and the mean is unsound if they are the majority.", "By our own rule, a cell is partly crystallised if its cations' strongest Bragg peak is over half a perfect crystal's. Glassy ones have 0.15 to 0.4 of it, and some lie between.", "The hybrid's gaps of these glasses can miss those of real films by about 2 eV either way. Silica's is 9.9 eV against a measured 8.9 (Afanas'ev and Stesmans, 2000)."], "this_stack": {"electron_barrier_ev": 0.862, "hole_barrier_ev": 3.866, "r2scan_gap_at_one_k_point_ev": 0.667}, "mean_of_all_stacks": {"electron_barrier_ev": 1.26, "hole_barrier_ev": 3.468, "percent_with_a_gap": 100.0}, "partly_crystallised": false, "strongest_bragg_peak_of_the_cations": 0.228, "mean_atom_of_the_channel_faces": {"bonds_to_insulator_anions": 2.062, "bonds_to_insulator_cations": 0.125, "bonds_along_the_face": 0.0, "share_with_under_four_bonds": 0.0}, "largest_force_left_ev_angstrom": 0.086, "quench_ps": 13.8, "structure_from_learned_potential": {"lattice_angstrom": [[11.361, 0.0, 0.0], [0.0, 11.361, 0.0], [0.0, 0.0, 31.992]], "sites_fractional": [["Ge", 0.0226, 0.984, 0.4546], ["Ge", 0.2902, 0.2655, 0.4545], ["Ge", 0.9737, 0.48, 0.4497], ["Ge", 0.2829, 0.7851, 0.4325], ["Ge", 0.4891, 0.9933, 0.4456], ["Ge", 0.7689, 0.2778, 0.4339], ["Ge", 0.4728, 0.5058, 0.4483], ["Ge", 0.7591, 0.7591, 0.4376], ["Ge", 0.1313, 0.3685, 0.4094], ["Ge", 0.3855, 0.1382, 0.4011], ["Ge", 0.1318, 0.8917, 0.3959], ["Ge", 0.3776, 0.6274, 0.3954], ["Ge", 0.6244, 0.401, 0.3994], ["Ge", 0.8857, 0.1139, 0.405], ["Ge", 0.6251, 0.882, 0.3986], ["Ge", 0.8912, 0.6295, 0.3991], ["Ge", 0.0061, 0.2472, 0.3597], ["Ge", 0.2596, 0.0149, 0.3547], ["Ge", 0.0095, 0.7568, 0.3549], ["Ge", 0.2443, 0.496, 0.3578], ["Ge", 0.5085, 0.2605, 0.3562], ["Ge", 0.7546, 0.0047, 0.3566], ["Ge", 0.5049, 0.753, 0.3542], ["Ge", 0.7571, 0.5124, 0.3548], ["Ge", 0.125, 0.125, 0.3107], ["Ge", 0.375, 0.375, 0.3107], ["Ge", 0.125, 0.625, 0.3107], ["Ge", 0.375, 0.875, 0.3107], ["Ge", 0.625, 0.125, 0.3107], ["Ge", 0.875, 0.375, 0.3107], ["Ge", 0.625, 0.625, 0.3107], ["Ge", 0.875, 0.875, 0.3107], ["Ge", 0.0, 0.0, 0.2663], ["Ge", 0.25, 0.25, 0.2663], ["Ge", 0.0, 0.5, 0.2663], ["Ge", 0.25, 0.75, 0.2663], ["Ge", 0.5, 0.0, 0.2663], ["Ge", 0.75, 0.25, 0.2663], ["Ge", 0.5, 0.5, 0.2663], ["Ge", 0.75, 0.75, 0.2663], ["Ge", 0.125, 0.375, 0.2219], ["Ge", 0.375, 0.125, 0.2219], ["Ge", 0.125, 0.875, 0.2219], ["Ge", 0.375, 0.625, 0.2219], ["Ge", 0.625, 0.375, 0.2219], ["Ge", 0.875, 0.125, 0.2219], ["Ge", 0.625, 0.875, 0.2219], ["Ge", 0.875, 0.625, 0.2219], ["Ge", 0.0, 0.25, 0.1776], ["Ge", 0.25, 0.0, 0.1776], ["Ge", 0.0, 0.75, 0.1776], ["Ge", 0.25, 0.5, 0.1776], ["Ge", 0.5, 0.25, 0.1776], ["Ge", 0.75, 0.0, 0.1776], ["Ge", 0.5, 0.75, 0.1776], ["Ge", 0.75, 0.5, 0.1776], ["Ge", 0.125, 0.125, 0.1332], ["Ge", 0.375, 0.375, 0.1332], ["Ge", 0.125, 0.625, 0.1332], ["Ge", 0.375, 0.875, 0.1332], ["Ge", 0.625, 0.125, 0.1332], ["Ge", 0.875, 0.375, 0.1332], ["Ge", 0.625, 0.625, 0.1332], ["Ge", 0.875, 0.875, 0.1332], ["Ge", 0.0009, 0.0022, 0.0875], ["Ge", 0.2612, 0.2405, 0.0874], ["Ge", 0.9965, 0.5031, 0.0885], ["Ge", 0.2454, 0.7529, 0.0861], ["Ge", 0.4948, 0.0012, 0.0874], ["Ge", 0.7497, 0.2539, 0.0862], ["Ge", 0.4991, 0.4935, 0.087], ["Ge", 0.7505, 0.7474, 0.0908], ["Ge", 0.1306, 0.3704, 0.0508], ["Ge", 0.3753, 0.1125, 0.0351], ["Ge", 0.1154, 0.8765, 0.0388], ["Ge", 0.3693, 0.6184, 0.0453], ["Ge", 0.6136, 0.3602, 0.0377], ["Ge", 0.8819, 0.1337, 0.0431], ["Ge", 0.6226, 0.8706, 0.049], ["Ge", 0.8428, 0.6035, 0.0449], ["Ge", 0.0249, 0.2528, 0.0001], ["Ge", 0.2107, 0.0237, 0.9885], ["Ge", 0.9463, 0.7629, 0.0075], ["Ge", 0.2435, 0.4884, 0.0025], ["Ge", 0.538, 0.1875, 0.9855], ["Ge", 0.7509, 0.9965, 0.0079], ["Ge", 0.5031, 0.7399, 0.0057], ["Ge", 0.6759, 0.5105, 0.9847], ["Al", 0.8105, 0.1576, 0.5744], ["O", 0.6561, 0.0831, 0.7529], ["Ti", 0.4181, 0.8131, 0.7554], ["Ti", 0.318, 0.9839, 0.8101], ["O", 0.3337, 0.319, 0.8869], ["Al", 0.3811, 0.889, 0.9281], ["O", 0.2584, 0.6491, 0.5467], ["O", 0.5162, 0.3027, 0.783], ["O", 0.7458, 0.2733, 0.6051], ["Ti", 0.0295, 0.4843, 0.7525], ["O", 0.3406, 0.397, 0.9728], ["Al", 0.614, 0.2635, 0.8246], ["Ti", 0.7089, 0.4344, 0.8987], ["O", 0.1713, 0.6762, 0.8474], ["Al", 0.1241, 0.0106, 0.8915], ["O", 0.69, 0.5753, 0.8781], ["O", 0.9859, 0.5683, 0.6084], ["O", 0.471, 0.0016, 0.5776], ["O", 0.1922, 0.6836, 0.6198], ["O", 0.0924, 0.9072, 0.6086], ["O", 0.2798, 0.2643, 0.8061], ["O", 0.0799, 0.6715, 0.7637], ["O", 0.6597, 0.642, 0.6823], ["Ti", 0.289, 0.0637, 0.7136], ["O", 0.5823, 0.3083, 0.5454], ["Al", 0.2195, 0.4066, 0.8026], ["O", 0.329, 0.9012, 0.6285], ["O", 0.2024, 0.0536, 0.764], ["Al", 0.6334, 0.4004, 0.7599], ["O", 0.8953, 0.7953, 0.6404], ["Ti", 0.4098, 0.5946, 0.5508], ["O", 0.1989, 0.7248, 0.4735], ["Ti", 0.5228, 0.6477, 0.6423], ["O", 0.9889, 0.3603, 0.9625], ["O", 0.7929, 0.8175, 0.8932], ["Ti", 0.6872, 0.7978, 0.7035], ["O", 0.6157, 0.6547, 0.9802], ["O", 0.658, 0.9234, 0.6029], ["Al", 0.4896, 0.1016, 0.8895], ["O", 0.7346, 0.298, 0.7888], ["Al", 0.4334, 0.5712, 0.7922], ["O", 0.589, 0.8417, 0.744], ["O", 0.1298, 0.1563, 0.8776], ["O", 0.3539, 0.4778, 0.5845], ["O", 0.8507, 0.0901, 0.6238], ["Ti", 0.8532, 0.2224, 0.7556], ["Ti", 0.6472, 0.6658, 0.5165], ["O", 0.418, 0.0717, 0.7739], ["Al", 0.3909, 0.2254, 0.7688], ["Ti", 0.662, 0.4075, 0.578], ["Ti", 0.4221, 0.3962, 0.9233], ["O", 0.7302, 0.9432, 0.8165], ["Al", 0.6177, 0.6162, 0.8341], ["O", 0.7482, 0.9367, 0.6832], ["O", 0.5999, 0.3497, 0.8686], ["O", 0.5869, 0.8115, 0.5253], ["O", 0.0047, 0.5384, 0.8953], ["O", 0.8594, 0.9176, 0.5652], ["O", 0.5535, 0.8093, 0.6597], ["O", 0.5999, 0.3759, 0.7066], ["O", 0.5809, 0.12, 0.842], ["O", 0.4678, 0.8967, 0.8084], ["O", 0.4045, 0.8221, 0.9762], ["O", 0.14, 0.9573, 0.8333], ["Ti", 0.2019, 0.5181, 0.595], ["Al", 0.2583, 0.2122, 0.8596], ["Al", 0.9046, 0.8422, 0.9289], ["O", 0.8023, 0.4988, 0.9509], ["Ti", 0.8094, 0.8201, 0.8388], ["Ti", 0.331, 0.6493, 0.8682], ["O", 0.8482, 0.8868, 0.9813], ["O", 0.996, 0.5514, 0.7006], ["O", 0.4998, 0.9719, 0.9147], ["O", 0.0089, 0.937, 0.9124], ["Al", 0.8948, 0.8195, 0.5243], ["O", 0.3522, 0.0823, 0.8579], ["O", 0.808, 0.6833, 0.5374], ["O", 0.9451, 0.2068, 0.5536], ["O", 0.3791, 0.5465, 0.9073], ["Ti", 0.9189, 0.5644, 0.5504], ["O", 0.9613, 0.8, 0.8272], ["Al", 0.6795, 0.0727, 0.699], ["O", 0.8346, 0.407, 0.6637], ["O", 0.08, 0.3956, 0.8252], ["O", 0.3793, 0.6532, 0.6671], ["O", 0.9563, 0.7091, 0.9547], ["O", 0.2324, 0.9238, 0.5326], ["O", 0.6045, 0.491, 0.6293], ["Ti", 0.5071, 0.9478, 0.6323], ["Ti", 0.1636, 0.785, 0.5237], ["O", 0.7947, 0.1849, 0.6984], ["O", 0.9946, 0.2887, 0.6336], ["O", 0.9507, 0.3394, 0.7441], ["O", 0.5492, 0.0613, 0.6676], ["O", 0.9922, 0.5427, 0.5002], ["O", 0.3179, 0.512, 0.8187], ["Ti", 0.0086, 0.7644, 0.7248], ["O", 0.4763, 0.6918, 0.5907], ["O", 0.1783, 0.1224, 0.5769], ["Ti", 0.5945, 0.9587, 0.5475], ["Al", 0.6033, 0.1861, 0.5129], ["O", 0.2738, 0.8306, 0.7892], ["O", 0.3332, 0.7904, 0.8904], ["O", 0.115, 0.7829, 0.6814], ["Ti", 0.9999, 0.4642, 0.652], ["O", 0.3445, 0.8859, 0.7103], ["Al", 0.8431, 0.2486, 0.6491], ["O", 0.6634, 0.0929, 0.9763], ["O", 0.4923, 0.2122, 0.9323], ["O", 0.7287, 0.6969, 0.8088], ["Ti", 0.2748, 0.7733, 0.661], ["Ti", 0.5953, 0.0026, 0.7966], ["O", 0.3818, 0.884, 0.4582], ["Al", 0.8051, 0.6211, 0.7684], ["O", 0.5279, 0.0484, 0.4972], ["O", 0.6027, 0.545, 0.5501], ["O", 0.177, 0.443, 0.7515], ["O", 0.0215, 0.8708, 0.4952], ["O", 0.8367, 0.7374, 0.7322], ["O", 0.4679, 0.5999, 0.494], ["O", 0.1256, 0.5554, 0.9748], ["O", 0.5774, 0.5142, 0.7937], ["O", 0.7453, 0.5053, 0.7403], ["O", 0.2449, 0.9796, 0.9351], ["Ti", 0.6956, 0.4764, 0.6819], ["Ti", 0.0411, 0.7638, 0.617], ["O", 0.8036, 0.8488, 0.4793], ["O", 0.9448, 0.1153, 0.7802], ["Ti", 0.1183, 0.7751, 0.8111], ["O", 0.1027, 0.0898, 0.4817], ["O", 0.813, 0.4536, 0.5584], ["O", 0.3416, 0.2103, 0.7174], ["O", 0.7006, 0.0962, 0.5432], ["O", 0.2995, 0.1895, 0.5021], ["O", 0.6806, 0.6378, 0.4617], ["O", 0.8415, 0.3761, 0.8699], ["O", 0.1166, 0.3999, 0.5648], ["O", 0.2085, 0.0686, 0.6662], ["O", 0.4726, 0.6674, 0.8353], ["Al", 0.2087, 0.0767, 0.5218], ["Al", 0.0637, 0.019, 0.7858], ["Ti", 0.9557, 0.4647, 0.848], ["O", 0.1611, 0.4545, 0.6447], ["O", 0.6609, 0.22, 0.4658], ["Ti", 0.8189, 0.9286, 0.6188], ["O", 0.1147, 0.1429, 0.976], ["O", 0.5893, 0.4326, 0.9439], ["O", 0.8652, 0.3727, 0.4624], ["O", 0.0305, 0.8926, 0.7551], ["Al", 0.2084, 0.0067, 0.6157], ["O", 0.38, 0.3904, 0.4666], ["Ti", 0.9818, 0.5205, 0.9495], ["O", 0.9154, 0.5431, 0.7968], ["O", 0.4131, 0.6602, 0.7493], ["O", 0.0205, 0.7347, 0.5559], ["Ti", 0.0676, 0.2553, 0.5824]]}, "structure_after_r2scan": {"lattice_angstrom": [[11.361, 0.0, 0.0], [0.0, 11.361, 0.0], [0.0, 0.0, 31.992]], "sites_fractional": [["Ge", 0.0171, 0.981, 0.4537], ["Ge", 0.2855, 0.2604, 0.4533], ["Ge", 0.97, 0.4762, 0.4488], ["Ge", 0.2812, 0.7819, 0.4317], ["Ge", 0.4855, 0.9893, 0.4445], ["Ge", 0.7653, 0.2745, 0.4339], ["Ge", 0.47, 0.4972, 0.447], ["Ge", 0.7557, 0.7573, 0.4372], ["Ge", 0.1278, 0.3666, 0.4099], ["Ge", 0.3837, 0.1359, 0.4011], ["Ge", 0.1304, 0.8895, 0.3962], ["Ge", 0.3762, 0.6239, 0.3956], ["Ge", 0.6245, 0.3967, 0.3989], ["Ge", 0.8808, 0.1121, 0.4053], ["Ge", 0.6234, 0.8802, 0.3985], ["Ge", 0.8891, 0.6281, 0.3996], ["Ge", 0.0042, 0.2443, 0.3595], ["Ge", 0.2583, 0.0128, 0.3543], ["Ge", 0.0076, 0.7551, 0.3546], ["Ge", 0.2423, 0.4935, 0.3572], ["Ge", 0.5069, 0.2584, 0.3555], ["Ge", 0.7533, 0.0028, 0.3558], ["Ge", 0.503, 0.7511, 0.3539], ["Ge", 0.7556, 0.5112, 0.3544], ["Ge", 0.125, 0.125, 0.3107], ["Ge", 0.375, 0.375, 0.3107], ["Ge", 0.125, 0.625, 0.3107], ["Ge", 0.375, 0.875, 0.3107], ["Ge", 0.625, 0.125, 0.3107], ["Ge", 0.875, 0.375, 0.3107], ["Ge", 0.625, 0.625, 0.3107], ["Ge", 0.875, 0.875, 0.3107], ["Ge", 0.0, 0.0, 0.2663], ["Ge", 0.25, 0.25, 0.2663], ["Ge", 0.0, 0.5, 0.2663], ["Ge", 0.25, 0.75, 0.2663], ["Ge", 0.5, 0.0, 0.2663], ["Ge", 0.75, 0.25, 0.2663], ["Ge", 0.5, 0.5, 0.2663], ["Ge", 0.75, 0.75, 0.2663], ["Ge", 0.125, 0.375, 0.2219], ["Ge", 0.375, 0.125, 0.2219], ["Ge", 0.125, 0.875, 0.2219], ["Ge", 0.375, 0.625, 0.2219], ["Ge", 0.625, 0.375, 0.2219], ["Ge", 0.875, 0.125, 0.2219], ["Ge", 0.625, 0.875, 0.2219], ["Ge", 0.875, 0.625, 0.2219], ["Ge", 0.0, 0.25, 0.1776], ["Ge", 0.25, 0.0, 0.1776], ["Ge", 0.0, 0.75, 0.1776], ["Ge", 0.25, 0.5, 0.1776], ["Ge", 0.5, 0.25, 0.1776], ["Ge", 0.75, 0.0, 0.1776], ["Ge", 0.5, 0.75, 0.1776], ["Ge", 0.75, 0.5, 0.1776], ["Ge", 0.125, 0.125, 0.1332], ["Ge", 0.375, 0.375, 0.1332], ["Ge", 0.125, 0.625, 0.1332], ["Ge", 0.375, 0.875, 0.1332], ["Ge", 0.625, 0.125, 0.1332], ["Ge", 0.875, 0.375, 0.1332], ["Ge", 0.625, 0.625, 0.1332], ["Ge", 0.875, 0.875, 0.1332], ["Ge", 0.0022, 0.0006, 0.0877], ["Ge", 0.2623, 0.239, 0.0878], ["Ge", 0.9967, 0.5021, 0.089], ["Ge", 0.2461, 0.7515, 0.0865], ["Ge", 0.4957, 0.9989, 0.0878], ["Ge", 0.7503, 0.2532, 0.0869], ["Ge", 0.4991, 0.491, 0.0871], ["Ge", 0.752, 0.7448, 0.0909], ["Ge", 0.129, 0.3675, 0.0513], ["Ge", 0.3738, 0.1078, 0.0347], ["Ge", 0.1137, 0.8718, 0.0387], ["Ge", 0.3684, 0.6158, 0.0452], ["Ge", 0.6145, 0.3583, 0.0377], ["Ge", 0.8808, 0.1309, 0.0437], ["Ge", 0.6214, 0.8654, 0.0491], ["Ge", 0.8421, 0.5983, 0.0446], ["Ge", 0.0234, 0.2484, 0.0013], ["Ge", 0.2074, 0.0192, 0.99], ["Ge", 0.9441, 0.7582, 0.0087], ["Ge", 0.2408, 0.4851, 0.0033], ["Ge", 0.5381, 0.1831, 0.9869], ["Ge", 0.7493, 0.9929, 0.0095], ["Ge", 0.5029, 0.7355, 0.0056], ["Ge", 0.674, 0.5076, 0.9852], ["Al", 0.8029, 0.1552, 0.5751], ["O", 0.6525, 0.0739, 0.7531], ["Ti", 0.4117, 0.8072, 0.7561], ["Ti", 0.3132, 0.9743, 0.812], ["O", 0.3291, 0.3097, 0.8883], ["Al", 0.3754, 0.882, 0.9289], ["O", 0.2511, 0.639, 0.5471], ["O", 0.5105, 0.2929, 0.7828], ["O", 0.7406, 0.271, 0.6059], ["Ti", 0.0223, 0.4762, 0.7533], ["O", 0.3373, 0.3912, 0.9736], ["Al", 0.6081, 0.2551, 0.8249], ["Ti", 0.7047, 0.424, 0.8996], ["O", 0.1663, 0.6673, 0.8486], ["Al", 0.1187, 0.0027, 0.8933], ["O", 0.6906, 0.5644, 0.8778], ["O", 0.9773, 0.5634, 0.6087], ["O", 0.4656, 0.9948, 0.5771], ["O", 0.1861, 0.68, 0.6197], ["O", 0.0849, 0.9018, 0.6097], ["O", 0.2752, 0.2566, 0.8072], ["O", 0.0742, 0.6639, 0.7651], ["O", 0.6517, 0.6375, 0.6835], ["Ti", 0.275, 0.0528, 0.7146], ["O", 0.5762, 0.3028, 0.5464], ["Al", 0.2126, 0.3979, 0.804], ["O", 0.3215, 0.9003, 0.6297], ["O", 0.1969, 0.0466, 0.7669], ["Al", 0.6275, 0.3922, 0.7601], ["O", 0.8866, 0.7885, 0.6389], ["Ti", 0.406, 0.5901, 0.5501], ["O", 0.2005, 0.7201, 0.4738], ["Ti", 0.5162, 0.6446, 0.643], ["O", 0.9846, 0.3558, 0.9634], ["O", 0.7862, 0.8082, 0.8947], ["Ti", 0.6808, 0.7925, 0.7041], ["O", 0.6094, 0.6489, 0.9776], ["O", 0.6524, 0.9159, 0.6023], ["Al", 0.486, 0.0944, 0.8905], ["O", 0.7284, 0.29, 0.789], ["Al", 0.4271, 0.5636, 0.7935], ["O", 0.583, 0.8392, 0.7448], ["O", 0.1239, 0.1467, 0.8774], ["O", 0.3507, 0.4709, 0.5831], ["O", 0.8435, 0.0856, 0.6238], ["Ti", 0.8469, 0.2134, 0.7563], ["Ti", 0.6433, 0.6597, 0.5154], ["O", 0.4144, 0.0621, 0.7766], ["Al", 0.3848, 0.2142, 0.7697], ["Ti", 0.6548, 0.4044, 0.5784], ["Ti", 0.4187, 0.3868, 0.9249], ["O", 0.7234, 0.9344, 0.818], ["Al", 0.6126, 0.6053, 0.8349], ["O", 0.7443, 0.9295, 0.6837], ["O", 0.5956, 0.3424, 0.8687], ["O", 0.5804, 0.8038, 0.5257], ["O", 0.9973, 0.5343, 0.8954], ["O", 0.8547, 0.9127, 0.5646], ["O", 0.5471, 0.8059, 0.6605], ["O", 0.5959, 0.3678, 0.7065], ["O", 0.5757, 0.112, 0.8426], ["O", 0.4621, 0.8861, 0.8096], ["O", 0.4003, 0.8154, 0.9767], ["O", 0.1337, 0.9457, 0.835], ["Ti", 0.1993, 0.5133, 0.5928], ["Al", 0.2531, 0.2042, 0.8608], ["Al", 0.8989, 0.8348, 0.9304], ["O", 0.7985, 0.4924, 0.9507], ["Ti", 0.802, 0.8103, 0.8405], ["Ti", 0.3264, 0.6406, 0.8698], ["O", 0.8465, 0.8817, 0.9825], ["O", 0.9917, 0.5428, 0.7016], ["O", 0.4942, 0.9624, 0.9139], ["O", 0.0013, 0.93, 0.9127], ["Al", 0.8892, 0.814, 0.5235], ["O", 0.3471, 0.0745, 0.8592], ["O", 0.8039, 0.677, 0.5366], ["O", 0.9386, 0.2043, 0.5547], ["O", 0.3771, 0.5384, 0.9082], ["Ti", 0.914, 0.5582, 0.5499], ["O", 0.9533, 0.7884, 0.8286], ["Al", 0.6762, 0.0658, 0.6991], ["O", 0.8294, 0.4025, 0.6647], ["O", 0.0755, 0.3869, 0.8279], ["O", 0.3723, 0.65, 0.6681], ["O", 0.953, 0.7031, 0.9557], ["O", 0.2251, 0.919, 0.5319], ["O", 0.5993, 0.4887, 0.63], ["Ti", 0.5032, 0.9438, 0.6317], ["Ti", 0.1558, 0.7812, 0.5222], ["O", 0.7907, 0.1782, 0.6988], ["O", 0.9902, 0.2836, 0.6345], ["O", 0.9434, 0.3307, 0.7449], ["O", 0.5486, 0.057, 0.6664], ["O", 0.9882, 0.5377, 0.5002], ["O", 0.3112, 0.5041, 0.8195], ["Ti", 0.0041, 0.7574, 0.7265], ["O", 0.468, 0.6873, 0.5916], ["O", 0.1723, 0.1163, 0.5777], ["Ti", 0.589, 0.9525, 0.5465], ["Al", 0.5979, 0.1814, 0.5131], ["O", 0.2683, 0.822, 0.7904], ["O", 0.3274, 0.7829, 0.891], ["O", 0.1082, 0.7751, 0.6826], ["Ti", 0.9971, 0.4593, 0.6518], ["O", 0.3363, 0.8821, 0.7117], ["Al", 0.8377, 0.2447, 0.6498], ["O", 0.6603, 0.0858, 0.9769], ["O", 0.4901, 0.2045, 0.9333], ["O", 0.7217, 0.6882, 0.8093], ["Ti", 0.2665, 0.7678, 0.6606], ["Ti", 0.5897, 0.9927, 0.7966], ["O", 0.3791, 0.8807, 0.4578], ["Al", 0.7998, 0.6138, 0.7692], ["O", 0.5257, 0.0431, 0.4967], ["O", 0.598, 0.5417, 0.5509], ["O", 0.1695, 0.433, 0.7529], ["O", 0.016, 0.861, 0.4935], ["O", 0.8327, 0.7297, 0.733], ["O", 0.4651, 0.5909, 0.4939], ["O", 0.1247, 0.5491, 0.9735], ["O", 0.5704, 0.5044, 0.7946], ["O", 0.7377, 0.4994, 0.7409], ["O", 0.2389, 0.9724, 0.936], ["Ti", 0.6899, 0.4709, 0.6824], ["Ti", 0.0331, 0.7576, 0.6161], ["O", 0.7942, 0.8453, 0.4803], ["O", 0.9386, 0.1069, 0.7814], ["Ti", 0.1122, 0.7668, 0.8127], ["O", 0.0897, 0.0852, 0.484], ["O", 0.8063, 0.4489, 0.5584], ["O", 0.3354, 0.1961, 0.7184], ["O", 0.6935, 0.0921, 0.5444], ["O", 0.2919, 0.1833, 0.5012], ["O", 0.6736, 0.6365, 0.4607], ["O", 0.8385, 0.3633, 0.8715], ["O", 0.1119, 0.3942, 0.5651], ["O", 0.1908, 0.0611, 0.6682], ["O", 0.4681, 0.6576, 0.8369], ["Al", 0.2009, 0.0724, 0.5218], ["Al", 0.0577, 0.0111, 0.7883], ["Ti", 0.9489, 0.4555, 0.8495], ["O", 0.1565, 0.453, 0.6438], ["O", 0.6602, 0.2186, 0.4676], ["Ti", 0.8135, 0.9231, 0.6179], ["O", 0.1127, 0.1386, 0.9768], ["O", 0.5862, 0.4244, 0.9445], ["O", 0.861, 0.371, 0.4621], ["O", 0.0272, 0.885, 0.7573], ["Al", 0.1993, 0.0024, 0.6171], ["O", 0.3792, 0.382, 0.466], ["Ti", 0.9781, 0.5154, 0.9504], ["O", 0.9091, 0.533, 0.7973], ["O", 0.4088, 0.6539, 0.7507], ["O", 0.0142, 0.7295, 0.5558], ["Ti", 0.0617, 0.2502, 0.5831]]}, "definitions": "The barrier for holes is the channel's valence edge less the insulator's, and that for electrons is the insulator's conduction edge less the channel's. By our own rule, the glass's valence edge passes over one filled level for every 20 anions, which in oxides usually puts it 0.2 to 0.7 eV under the highest, and with nitrogen can put it further. Its conduction edge passes over up to as many empty levels that are spread over fewer than ten atoms.", "run_times": ["r²SCAN and HSE06 on the channel's crystal in our DFT code (8 atoms): 44 s on 16 vCPUs (Intel Xeon).", "melt, quench and vibrations of the glass with PET-MAD, 6 runs (112 atoms): 2,667 to 2,996 s each on 4 vCPUs (AMD EPYC).", "r²SCAN relaxation of the glass in our DFT code, 6 runs (112 atoms): 187 to 575 s each on 16 vCPUs (AMD EPYC, Intel Xeon).", "levels of the glass in our DFT code, once with HSE06 and twice with dielectric-dependent PBE0, 6 runs (112 atoms): 313 to 1,207 s each on 16 vCPUs (AMD EPYC, Intel Xeon).", "melt and quench of the insulator on the channel with PET-MAD, 10 runs (244 atoms): 1,110 to 1,631 s each on 16 vCPUs (AMD EPYC, Intel Xeon).", "r²SCAN relaxation of the stack in our DFT code, 10 runs (244 atoms): 225 to 374 s each on 16 vCPUs (AMD EPYC, Intel Xeon)."]}